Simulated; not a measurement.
{"formula": "Cr3Mn5", "space_group": "Cmmm", "property": "electric field gradients and quadrupole couplings", "method": {"name": "r²SCAN", "program": "dft", "known_error": "In our tests on 74 crystals, none a known magnet or with a U, 83 quadrupole couplings lay typically 10% from the measured ones, but small ones can be far off, and in four salts with nearly degenerate d orbitals Fe's Mössbauer splittings were mostly 1.6 to 3 times too large."}, "notes": ["The gradients are for atoms at rest. Vzz is the tensor's principal value of largest size. A coupling is the size of eQVzz/h, for the isotope's tabulated quadrupole moment Q (Stone, IAEA, INDC(NDS)-0833, 2021). A site's number counts its element's sites in the structure's order.", "The gradients are those of the magnetic state, whose order, uneven filling of the orbitals or slight distortion can give a site a gradient or an asymmetry that the structure's symmetry forbids. Where it makes a site's atoms differ, the largest is given. An NQR line leaves out the hyperfine field of that order, which would split it.", "The remaining notes are on the crystal's structure and ground state.", "r²SCAN puts the magnetic metals Cr, Fe and Co too low in energy beside many of their compounds, so one that has been made can seem unstable, most of all where that element is among its competing phases.", "r²SCAN can give a metal moments that are too large, or that the real one lacks, and can choose the wrong order.", "r²SCAN's large moments on Cr or Mn made several metals' volumes over 5% too large in our tests."], "caution": "Some of these results are doubtful; see the notes after them.", "structure": {"cell": {"a": 6.038, "b": 8.736, "c": 4.364}, "sites": [["Cr", "2a", 0, 0, 0], ["Cr", "4j", 0, 0.2471, 0.5], ["Mn", "2b", 0.5, 0, 0], ["Mn", "4e", 0.25, 0.25, 0], ["Mn", "4h", 0.2511, 0, 0.5]], "relaxed_in": "r²SCAN", "starting_structure": "a calculated one from the Alexandria database"}, "values": {"sites": {"Cr1": {"Vzz_1e21_V_per_m2": -0.23, "asymmetry": 0.72, "isotope": "53Cr", "quadrupole_coupling_size_MHz": 0.85, "highest_NQR_line_MHz": 0.461}, "Cr2": {"Vzz_1e21_V_per_m2": 1.03, "asymmetry": 0.16, "isotope": "53Cr", "quadrupole_coupling_size_MHz": 3.72, "highest_NQR_line_MHz": 1.87}, "Mn1": {"Vzz_1e21_V_per_m2": -0.48, "asymmetry": 0.81, "Vzz_axis": "along a", "isotope": "55Mn", "quadrupole_coupling_size_MHz": 3.85, "highest_NQR_line_MHz": 1.05}, "Mn2": {"Vzz_1e21_V_per_m2": 0.35, "asymmetry": 0.85, "Vzz_axis": "towards a neighbouring Mn", "isotope": "55Mn", "quadrupole_coupling_size_MHz": 2.8, "highest_NQR_line_MHz": 0.76}, "Mn3": {"Vzz_1e21_V_per_m2": 0.14, "asymmetry": 0.22, "Vzz_axis": "along c", "isotope": "55Mn", "quadrupole_coupling_size_MHz": 1.11, "highest_NQR_line_MHz": 0.33}}}, "ground_state": {"method": "r²SCAN", "program": "dft", "energy_above_hull_meV_per_atom": 17, "magnetic_order": "ferrimagnetic", "kind_of_order_is_decided_in_this_method": false}, "notes_on_the_results": {"notes": ["By Löwdin's projections, Mn1's d orbitals hold 5.57 electrons, and dxy + dx²−y² − (dxz + dyz)/2 − dz² is +0.01, with z along the axis of Vzz; Mn2's d orbitals hold 5.56 electrons, and dxy + dx²−y² − (dxz + dyz)/2 − dz² is +0.03, with z along the axis of Vzz; Mn3's d orbitals hold 5.56 electrons, and dxy + dx²−y² − (dxz + dyz)/2 − dz² is +0.01, with z along the axis of Vzz. These counts move charge from anions to cations, so they compare only between sites with like neighbours, and to about 0.03 electron. A positive imbalance makes Vzz more positive, but uneven p orbitals, which aren't counted, often outweigh it.", "At Cr1 and Cr2, a coarser mesh of k-points may change the gradient by up to a quarter, or by 0.04 × 10²¹ V/m² where it is small.", "Where the asymmetry is near 1, Vzz's sign and axis say little.", "The remaining notes are on the crystal's structure and ground state.", "The magnetic order is undecided, since the lowest states are too close to rank with confidence."]}, "run_times": {"this_property": ["r²SCAN single point with electric field gradients, 2 runs (8 atoms, spin-polarised): 57 s (3,840 k-points) and 2.1 min (1,728 k-points) on 16 vCPUs.", "r²SCAN single point (8 atoms, 768 k-points, spin-polarised): 47 s on 16 vCPUs (Intel Xeon).", "Together these used 61 vCPU-minutes."]}}